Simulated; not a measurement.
{"formula": "CuAlSe2", "space_group": "I-42d", "property": "point defect", "of": {"defect": "Mg on Al's site"}, "method": {"name": "HSE06 supercell at one k-point, with the atoms held where r²SCAN left them after a search in PBEsol, and corrected for its size", "program": "VASP 6.6.1, with our DFT code for the band gap and the permittivities, and pydefect 0.10.1 for the correction", "known_error": "Only two deep acceptors' levels were checked, which were 0.06 and 0.13 eV deeper than measured."}, "notes": ["Charges from +1 to −1 were calculated, in a supercell of 48 atoms whose images lie 10.4 Å apart. There, at one k-point, VASP relaxed six defect structures with PBEsol, and then, with r²SCAN, the best at each charge that the defect held. A relaxation stops, often at its first step in the second functional, once it is predicted to gain under 4 meV more in the first or 8 meV in the second, and that gain is counted. One that runs out of steps may have up to 50 meV left. The size correction (after Kumagai and Oba) uses a static permittivity of 8.8 to 9.0 by axis.", "Only the nearest neighbours are listed, so longer bonds may be left out.", "The remaining notes are on the crystal's structure and ground state.", "r²SCAN puts Cu's and Ag's filled d levels too high, so such a compound's gap is typically 0.6 to 1.1 eV too narrow, and can close."], "caution": "Some of these results are doubtful; see the notes after them.", "structure": {"cell": {"a": 5.595, "c": 11.046}, "sites": [["Cu", "4a", 0, 0, 0], ["Al", "4b", 0, 0, 0.5], ["Se", "8d", 0.2526, 0.25, 0.125]], "relaxed_in": "r²SCAN", "starting_structure": "a measured one from the Crystallography Open Database"}, "values": {"host_band_gap_eV": 2.28, "stable_charges": [0, -1], "transition_levels": [{"charges": "0/-1", "above_valence_band_eV": null, "below_conduction_band_eV": null}]}, "ground_state": {"method": "r²SCAN", "program": "our DFT code", "energy_above_hull_meV_per_atom": 0, "magnetic_order": "none"}, "notes_on_the_results": {"notes": ["VASP then ran HSE06 on two of the defect's structures and on the perfect cell, with the atoms held. Those are the states that were stable in r²SCAN or might become so, and the hybrid hasn't tested any other charge. The valence-band top is the perfect cell's highest level, moved by r²SCAN's step from its k-point to the true top, and the gap of 2.3 eV is HSE06's by our DFT code.", "A carrier that is widely spread in r²SCAN isn't shown to be localised in the hybrid. In so small a cell its exchange with itself and the size correction then make its level too deep, so that isn't settled. In our tests such acceptors came out 0.15 to 0.35 eV deeper than measured.", "As the Fermi level rises through the gap, the defect's charge goes from 0 to −1. (0/−1) isn't settled, and came out 0.22 eV above the valence-band top and 2.06 eV below the conduction-band bottom. No positive state was found to be stable in the gap.", "Counting from the valence-band top, the study from r²SCAN's energies, in the same gap, has (0/−1) shallow, about 0.11 eV from its own band's edge by a hydrogen-like model.", "At a charge of −1, it has 4 Se at 2.51 Å, where Al had 4 Se at 2.40 Å. At a charge of 0, with one unpaired electron, it has 4 Se at 2.52 Å, where Al had 4 Se at 2.40 Å."]}, "run_times": {"this_property": ["Our DFT code, r²SCAN single point (8 atoms, 75 k-points): 9 s on 4 vCPUs (Intel Xeon).", "Our DFT code, HSE06 single point with band energies (8 atoms, 75 k-points, bands at 1 k-point): 74 s on 16 vCPUs (Intel Xeon).", "Our DFT code, r²SCAN single point with band energies (8 atoms, 147 k-points, bands at 4 k-points): 14 s on 4 vCPUs (Intel Xeon).", "Our DFT code, r²SCAN DFPT Γ-point phonons, permittivity and Born charges with their ground state (8 atoms, 5×5×5 k-mesh, 6×6×6 k-mesh for the field's response in a reduced basis): 4.8 min on 16 vCPUs (Intel Xeon).", "pydefect, finite-size charge corrections, 7 runs: 2 s each on 4 vCPUs (AMD EPYC), summing to 14 s.", "Its runs, timed or not, include those on the perfect crystal, and the semilocal search for the defect's structures."]}}